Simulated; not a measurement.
{"material": "amorphous Zr₂Al₂O₇", "defect": "Zr in place of Al", "method": "These results are calculated by density functional theory, in the hybrid HSE06 unless a key names another functional. The film is modelled by 6 periodic cells, with no surface, which were chosen from 8 for a low energy and a wide gap. First the learned potential PET-MAD-S 1.6 quenched them from the melt at about 60 K/ps, with springs to keep hot anions from pairing. r²SCAN then aged each by keeping whichever of over 100 local disturbances lowered it, and r²SCAN+rVV10 relaxed it to zero stress. Plain r²SCAN then relaxed its atoms once more. Each site is a random Al atom of a cell. The film only relaxes about the defect, and isn't melted or annealed with it, so an impurity that was there during growth may be bonded otherwise. Our plane-wave PAW DFT code relaxed each charge at fixed volume and spin, first in r²SCAN (500 eV) from distorted starts and from the neighbouring charges' structures, and then in HSE06 (450 eV) from the best of those, at Γ. Spin–orbit coupling and zero-point motion are left out. Charged cells have Kumagai and Oba's correction, and vertical levels that of Gake et al., both in our own code, with the film's dielectric constants from perturbation theory in r²SCAN, at Γ in one to three of its cells.", "known_error": "In our tests, mostly on vacancies, H and main-group guests in oxides and nitrides, a site's thermodynamic level in HSE06 moved by 0.05 eV in VASP at the same structures (root mean square), by 0.2 in a cell four times as large, and by 0.2 with 60% more starts, which moved a mean of six sites by 0.1. Most hardly moved, and a few by 1 eV or more. Those starts moved HSE06's vertical levels by 0.4 eV, and formation energies in both HSE06 and r²SCAN by 0.2, apart from two sites in Si₃N₄. Where we compared them, HSE06's gaps of such cells lay from about 1.5 eV under measured ones (SiO₂ and AlN) to about 1 over (Nb₂O₅), so whether a level near an edge is in a real film's gap isn't settled.", "check_against_measurements": "In HSE06, eleven vertical levels in amorphous oxides were 0.9 eV from measured absorption, photoemission and detrapping energies (root mean square), which misses our bar of 0.6, though an absorption also has the attraction that these leave out. The error in a change was 1.2 eV, against 2.1 for predicting none. HSE06's thermodynamic levels in two silicate glasses failed against redox potentials in melts: under 80% of pairs were in order, and changes were worse than predicting none. A melt compensates each charge and these cells don't, and the errors follow the defect's charge, by about 1 eV for each unit.", "definitions": "A level is the Fermi level at which two relaxed charges are equal in energy, whatever barrier lies between them. A vertical level keeps the atoms of its first charge, and has no attraction between electron and hole. Each method's edges are its own highest filled and lowest empty levels of the same cell with nothing added. They can be tail states, and they and the film's own traps can lie on the miscoordinated atoms that a fast quench leaves. U is the level at which a charge gains an electron less that at which it loses one. It is given only at sites where every carrier is on or beside the defect, and the spin on the Zr changes in both steps with no bond between anions made or broken, so its mean needn't be the difference of the mean levels. A carrier counts as spread if under about half of it lies in a sphere of 15 atoms' volume. So small a cell can't hold a shallow, hydrogen-like state. A state with no unpaired electron is spin-restricted. Each method has its own state of each charge, which is the lowest that it found, except that one with a spread carrier has to be 0.7 eV lower to count, and one with a carrier trapped elsewhere 0.5 eV. Charges that weren't tried can be lower, as the film itself can trap further carriers. A bond is any contact within 0.45 Å of the covalent radii's sum that no third atom bridges at over 80°. Formation energies have the Fermi level at the method's own valence edge, and exchange atoms with ω-Zr and fcc Al. They leave out what the glass itself gained, where undoing the defect shows a gain. If the Zr held all the change, its formal valence would be the charge plus 3. An atom's spin or share is that in its Voronoi cell.", "charges_tried": ["+1", "0", "−1"], "site": "2 of 6", "place_angstrom": [7.37, 2.56, -0.12], "bonds_of_the_Al_that_was_there_in_r2scan": "O at 1.78, O at 1.81, O at 1.87, O at 1.96, O at 1.96 Å", "the_host_cells_atoms_by_number_of_bonds_in_r2scan": {"Al": {"4": 7, "5": 10, "6": 3}, "O": {"2": 1, "3": 44, "4": 24, "5": 1}, "Zr": {"5": 1, "6": 4, "7": 10, "8": 5}}, "structure_before_relaxing_made_from_the_r2scan_host": {"lattice_angstrom": [[10.906, -0.056, -0.169], [-0.057, 10.584, 0.031], [-0.17, 0.031, 10.558]], "positions_angstrom": {"Al1": [3.55, 3.93, 9.39], "Al2": [6.1, 5.06, 1.66], "Al3": [6.37, 8.73, 8.16], "Al4": [2.34, 6.41, 5.36], "Al5": [3.26, 8.27, 7.89], "Al6": [9.19, 10.02, 7.3], "Al7": [7.34, 7.09, 10.39], "Al8": [6.21, 3.18, 7.43], "Al9": [3.85, 9.82, 2.45], "Al10": [1.69, 1.82, 9.35], "Al11": [5.55, 7.2, 3.31], "Al12": [10.15, 10.46, 10.35], "Al13": [8.52, 5.2, 7.94], "Al14": [10.39, 1.71, 5.35], "Al15": [9.75, 10.48, 2.83], "Al16": [2.32, 9.44, 0.17], "Al17": [3.51, 9.02, 5.2], "Al18": [0.51, 7.87, 9.12], "Al19": [1.7, 11.08, 6.83], "O20": [8.63, 7.05, 11.61], "O21": [9.28, 9.27, 5.56], "O22": [7.06, 4.76, 7.01], "O23": [3.32, 0.02, 4.25], "O24": [10.43, 8.75, 7.73], "O25": [4.67, 5.93, 2.3], "O26": [8.99, 6.41, 6.73], "O27": [6.18, 1.02, -0.25], "O28": [7.41, 1.8, 1.68], "O29": [6.36, 7.21, 7.3], "O30": [5.49, 0.22, 2.3], "O31": [6.04, 6.27, 0.26], "O32": [1.94, 3.55, 8.69], "O33": [9.99, 4.17, 8.03], "O34": [9.24, 3.93, 2.27], "O35": [2.39, 9.46, 6.8], "O36": [4.09, 9.04, 0.71], "O37": [6.7, 1.2, 4.71], "O38": [6.93, 7.88, 4.49], "O39": [4.21, 8.38, 3.57], "O40": [0.64, 4.02, 0.69], "O41": [9.15, 10.62, 1.08], "O42": [0.5, 9.16, -0.08], "O43": [4.7, 9.33, 8.39], "O44": [0.96, 0.86, 5.25], "O45": [6.14, 3.69, 0.49], "O46": [4.06, 6.75, 8.67], "O47": [0.84, 3.34, 3.15], "O48": [7.54, 2.78, 8.6], "O49": [1.65, 8.02, 4.74], "O50": [10.92, 3.38, 5.59], "O51": [9.26, 1.2, 6.61], "O52": [9.32, 6.59, 4.29], "O53": [0.67, 1.4, 7.9], "O54": [0.88, 6.72, 7.64], "O55": [3.35, 5.02, 0.09], "O56": [2.49, 0.24, 9.57], "O57": [-0.05, 6.53, 10.08], "O58": [3.41, 3.38, 2.35], "O59": [6.54, 8.3, 1.95], "O60": [11.32, 0.77, 2.28], "O61": [11.07, 1.51, 10.19], "O62": [7.11, 5.95, 2.95], "O63": [2.27, 8.2, 9.41], "O64": [4.89, 4.11, 8.3], "O65": [5.38, 5.88, 4.95], "O66": [2.07, 9.42, 2.02], "O67": [2.35, 6.92, 1.37], "O68": [2.64, 5.55, 3.83], "O69": [3.66, 2.33, 10.12], "O70": [8.97, 2.99, 10.47], "O71": [9.2, 0.17, 8.93], "O72": [9.46, 1.5, 3.8], "O73": [3.62, 7.45, 6.23], "O74": [7.02, 8.71, 9.83], "O75": [3.27, 2.56, 4.76], "O76": [5.43, 3.31, 5.74], "O77": [3.28, 1.29, 7.22], "O78": [8.42, 4.11, 4.71], "O79": [0.2, 5.95, 2.46], "O80": [8.19, 5.76, 9.53], "O81": [10.3, 8.76, 2.85], "O82": [5.84, 3.52, 2.98], "O83": [8.05, 9.89, 3.18], "O84": [5.15, 9.82, 5.7], "O85": [5.7, 1.45, 7.48], "O86": [7.44, 9.72, 7.21], "O87": [2.92, 5.02, 6.4], "O88": [0.59, 5.84, 5.43], "O89": [3.26, 0.96, 1.84], "Zr90": [4.24, 4.26, 4.19], "Zr91": [4.08, 6.97, 0.2], "Zr92": [8.42, 7.77, 2.87], "Zr93": [4.92, 5.83, 7.11], "Zr94": [7.63, 2.58, 3.56], "Zr95": [2.12, 1.52, 3.42], "Zr96": [1.18, 7.86, 2.78], "Zr97": [10.49, 2.47, 1.46], "Zr98": [7.51, 5.91, 5.24], "Zr99": [4.69, 1.32, 5.65], "Zr100": [6.97, 10.15, 1.22], "Zr101": [7.13, 9.82, 5.18], "Zr102": [10.48, 7.59, 5.98], "Zr103": [9.57, 2.16, 8.51], "Zr104": [4.47, 0.68, 8.89], "Zr105": [0.96, 4.65, 7.22], "Zr106": [4.93, 2.12, 1.46], "Zr107": [10.36, 4.63, 3.93], "Zr108": [2.13, 4.92, 1.82], "Zr109": [9.77, 5.38, 10.95], "Zr110": [7.37, 2.56, -0.12]}}, "gap_in_hse06_ev": 5.45, "gap_in_r2scan_ev": 4.21, "levels": [{"charges": "+1/0", "above_valence_edge_in_hse06_ev": 4.52, "below_conduction_edge_in_hse06_ev": 0.93, "above_valence_edge_in_r2scan_ev": 3.64}, {"charges": "0/−1", "above_valence_edge_in_hse06_ev": 4.07, "below_conduction_edge_in_hse06_ev": 1.37, "above_valence_edge_in_r2scan_ev": 3.31, "notes_on_hse06": ["Here a carrier lies mainly on the film's atoms beyond the defect's first neighbours at charge −1, in a trap that the film has anyway or that the defect made."]}, {"charges": "+1/−1", "above_valence_edge_in_hse06_ev": 4.3, "below_conduction_edge_in_hse06_ev": 1.15, "above_valence_edge_in_r2scan_ev": 3.47, "notes_on_hse06": ["Here a carrier lies mainly on the film's atoms beyond the defect's first neighbours at charge −1, in a trap that the film has anyway or that the defect made."]}], "vertical_levels": [{"from_charge": "0", "to_charge": "+1", "above_valence_edge_in_hse06_ev": 3.04, "below_conduction_edge_in_hse06_ev": 2.4}], "states_in_hse06": [{"charge": "+1", "unpaired_electrons": 0, "lowest_of_the_charges_tried_at_fermi_levels": "below 4.30 eV", "formation_energy_in_r2scan_ev": -2.93, "correction_included_in_hse06_ev": 0.33, "bonds_of_the_added_Zr": "O at 1.93, O at 1.98, O at 2.08, O at 2.10, O at 2.12 Å", "other_minima": [{"uncorrected_energy_over_this_in_hse06_ev": 0.12, "unpaired_electrons": 0}], "unpaired_electrons_tried_in_either_method": [0], "starts": {"HSE06": 2, "r²SCAN": 9}, "largest_force_ev_per_angstrom": 0.033, "relaxed_positions_of_atoms_that_moved_over_0.15_angstrom": {"Al13": [8.46, 4.97, 7.94], "O22": [6.94, 4.86, 6.93], "O48": [7.74, 3.03, 8.3], "O70": [9.13, 3.01, 10.38], "Zr102": [10.36, 7.5, 6.07], "Zr103": [9.85, 2.15, 8.4], "Zr110": [7.37, 2.55, -0.28]}}, {"charge": "0", "unpaired_electrons": 1, "carriers": "on or beside the defect", "formation_energy_in_r2scan_ev": 0.71, "bonds_of_the_added_Zr": "O at 2.01, O at 2.01, O at 2.14, O at 2.15, O at 2.28 Å", "atoms_with_most_spin": [{"atom": "Zr110", "spin": 0.47}, {"atom": "Al2", "spin": 0.12, "from_the_added_atom_angstrom": 3.1, "bonds": "O at 1.79, O at 1.85, O at 1.86, O at 1.87, O at 2.01 Å"}], "unpaired_electrons_tried_in_either_method": [1], "starts": {"HSE06": 1, "r²SCAN": 12}, "largest_force_ev_per_angstrom": 0.027, "relaxed_positions_of_atoms_that_moved_over_0.15_angstrom": {"Al13": [8.47, 4.93, 7.92], "O22": [6.93, 4.86, 6.93], "O26": [8.98, 6.26, 6.77], "O29": [6.35, 7.27, 7.14], "O45": [5.64, 3.74, 0.45], "O48": [7.76, 3.06, 8.29], "O70": [9.18, 3.06, 10.38], "O80": [8.12, 5.56, 9.53], "Zr102": [10.38, 7.49, 6.07], "Zr103": [9.82, 2.13, 8.43], "Zr110": [7.34, 2.89, -0.2]}}, {"charge": "−1", "unpaired_electrons": 0, "carriers": "some trapped elsewhere in the film", "lowest_of_the_charges_tried_at_fermi_levels": "above 4.30 eV", "formation_energy_in_r2scan_ev": 4.02, "correction_included_in_hse06_ev": -0.06, "bonds_of_the_added_Zr": "O at 1.92, O at 2.02, O at 2.11, O at 2.15, O at 2.23, O at 2.43 Å", "trapped_pairs": [{"what": "a pair of electrons", "mainly_on": [{"atom": "Zr106", "share": 0.21, "from_the_added_atom_angstrom": 3.2, "bonds": "O at 2.03, O at 2.16, O at 2.22, O at 2.26, O at 2.27, O at 2.34, O at 2.43, O at 2.62 Å"}, {"atom": "Zr99", "share": 0.2, "from_the_added_atom_angstrom": 5.5, "bonds": "O at 2.09, O at 2.13, O at 2.14, O at 2.16, O at 2.18, O at 2.18 Å"}]}], "other_minima": [{"uncorrected_energy_over_this_in_hse06_ev": 0.57, "unpaired_electrons": 2}, {"uncorrected_energy_over_this_in_hse06_ev": 0.58, "unpaired_electrons": 0, "carriers": "on or beside the defect"}, {"uncorrected_energy_over_this_in_hse06_ev": 0.82, "unpaired_electrons": 2}], "unpaired_electrons_tried_in_either_method": [0, 2], "starts": {"HSE06": 5, "r²SCAN": 15}, "largest_force_ev_per_angstrom": 0.01, "relaxed_positions_of_atoms_that_moved_over_0.15_angstrom": {"Al8": [6.19, 3.31, 7.36], "Al10": [1.82, 1.9, 9.46], "Al13": [8.5, 4.94, 7.92], "Al19": [1.89, 11.21, 6.77], "O21": [9.18, 9.14, 5.66], "O22": [6.88, 4.94, 6.94], "O25": [4.69, 6.03, 2.17], "O26": [9.0, 6.19, 6.71], "O27": [5.99, 0.73, -0.01], "O28": [7.23, 1.74, 1.87], "O29": [6.35, 7.4, 7.17], "O30": [5.47, 0.02, 2.53], "O33": [10.19, 4.22, 8.16], "O34": [9.32, 4.01, 2.15], "O37": [6.86, 1.0, 4.95], "O48": [7.9, 3.17, 8.17], "O51": [9.48, 1.14, 6.63], "O53": [0.91, 1.5, 7.92], "O64": [4.87, 4.24, 8.23], "O70": [9.01, 2.87, 10.36], "O75": [3.12, 2.57, 4.96], "O76": [5.62, 3.08, 5.67], "O77": [3.61, 1.22, 7.12], "O82": [5.92, 3.77, 2.9], "O85": [5.93, 1.86, 8.35], "O86": [7.39, 9.87, 7.31], "Zr90": [4.26, 4.07, 4.22], "Zr93": [4.92, 5.99, 7.09], "Zr94": [7.38, 2.5, 3.75], "Zr99": [4.75, 1.17, 5.27], "Zr100": [6.91, 10.09, 1.41], "Zr101": [7.12, 9.63, 5.28], "Zr102": [10.37, 7.47, 6.07], "Zr103": [9.9, 2.19, 8.4], "Zr106": [4.99, 2.05, 1.77], "Zr110": [7.23, 2.38, -0.47]}}]}